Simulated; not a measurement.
{"formula": "Li4Mn5O10", "space_group": "P-1", "property": "magnetic ground state among collinear orders", "method": {"name": "r²SCAN+U (U = 1.7 eV on Mn)", "program": "dft", "known_error": "On oxides and halides with a U in our tests, it told rightly whether a magnet has a net moment or is an antiferromagnet in 158 of 184, missed measured ordered moments by 0.3 μB on average, and gave an order to 10 of 11 that really have none. Its competing phases and elements may have used any of our builds. Put on one zero, their energies agreed within 0.13 meV per atom in nine of ten, but about one magnetic run in fifty ended in another state."}, "notes": ["The moments are spins alone, and a site's is that within a sphere whose radius is about 0.4 of its atom's shortest bond.", "A label such as Mn1 counts that element's sites, in the structure's order.", "In our tests on oxides, the gap in r²SCAN with a U missed measured ones by 0.5 eV on average, and was about as often too wide as too narrow."], "caution": "Some of these results are doubtful; see the notes after them.", "values": {"magnetic_order": "antiferromagnetic", "kind_of_order_is_decided_in_this_method": true, "net_moment_μB_per_formula_unit": 0.0, "site_moments_μB": {"Mn1": [2.6, -2.6], "Mn2": [3.29, -3.29], "Mn3": [3.27, -3.27], "O1": [0.04, -0.04], "O2": [0.04, -0.04], "O4": [0.05, -0.05], "O5": [0.07, -0.07]}, "list_of_orders": [{"order": "the ground state's order (spins opposed in all of the Mn1–Mn3 pairs at 2.83 Å, all of the Mn2–Mn3 pairs at 2.84 Å, none of the Mn2–Mn2 pairs at 3.02 Å, all of the Mn2–Mn3 pairs at 4.99 Å and none at 5.03 Å)", "energy_meV_per_magnetic_atom": -34}, {"order": "spins opposed in all of the Mn1–Mn3 pairs at 2.83 Å, all of the Mn2–Mn3 pairs at 2.84 Å, none of the Mn2–Mn2 pairs at 3.02 Å, none of the Mn2–Mn3 pairs at 4.99 Å and none at 5.03 Å", "energy_meV_per_magnetic_atom": -34}, {"order": "spins opposed in all of the Mn1–Mn3 pairs at 2.83 Å, all of the Mn2–Mn3 pairs at 2.84 Å, all of the Mn2–Mn2 pairs at 3.02 Å, none of the Mn2–Mn3 pairs at 4.99 Å and all at 5.03 Å", "energy_meV_per_magnetic_atom": -33}, {"order": "parallel spins", "energy_meV_per_magnetic_atom": 0}]}, "structure": {"cell": {"a": 5.018, "b": 5.058, "c": 7.771, "alpha": 73.51, "beta": 75.74, "gamma": 79.99}, "sites": [["Li", "2i", 0.119, 0.4997, 0.3131], ["Li", "2i", 0.2929, 0.5022, 0.8984], ["Mn", "1a", 0, 0, 0], ["Mn", "2i", 0.2015, 0.9931, 0.6008], ["Mn", "2i", 0.4004, 0.9944, 0.2012], ["O", "2i", 0.0704, 0.2302, 0.1346], ["O", "2i", 0.1231, 0.7761, 0.4565], ["O", "2i", 0.23, 0.1987, 0.7782], ["O", "2i", 0.3236, 0.7675, 0.0623], ["O", "2i", 0.4666, 0.2238, 0.3357]], "relaxed_in": "r²SCAN+U (U = 1.7 eV on Mn)", "starting_structure": "a calculated one from the Alexandria database"}, "ground_state": {"method": "r²SCAN+U", "program": "dft", "energy_above_hull_meV_per_atom": 37}, "notes_on_the_results": {"notes": ["By their coarse meshes of k-points, the list's energies can be several meV off.", "Spins are opposed in all of the Mn2–Mn3 pairs at 2.82 Å and in all of the Mn1–Mn3 pairs at 2.83 Å.", "This is the lowest state found from 38 collinear starts. The list's distances and energies, per Mn, are from rougher runs with fewer k-points, on the structure relaxed from parallel spins. With the two compared states relaxed and with the full k-points, this state lies 36 meV per Mn below parallel spins. The list leaves out further states, from −33 up.", "The electrons with a U may settle in several states, and this is the lowest that a search found in this cell."]}}